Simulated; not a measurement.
{"formula": "EuPt4In", "space_group": "F-43m", "property": "surface energy and work function", "of": {"face": "(1 1 1)", "terminations": ["3 Pt, with In at 1.65 Å beneath it as cut", "Eu, with Pt at 0.56 Å beneath it as cut"]}, "method": {"name": "r²SCAN on a slab", "program": "dft", "known_error": "In our r²SCAN tests on four faces of Fe and Ni, work functions were 0.25 to 1.0 eV too low, and Fe's mean surface energy matched measurement; other magnets' are untested."}, "notes": ["The slab was started in the crystal's magnetic order, and no other was tried at the face.", "The surface stress is rough: in our test on one face of a metal, it went from 0.8 to 1.9 N/m with the mesh and the thickness.", "The moments are sizes, for each element's outermost atoms, however deep those lie. Each is within a sphere whose radius is about 0.4 of its atom's shortest bond, so a change in that bond at the face changes the value by that alone.", "The cut breaks 23.7 Eu–Pt (3.17 Å), 11.9 Pt–In (3.17 Å), 11.9 Pt–Pt (2.71 Å) and 4.0 Eu–In (3.31 Å) bonds per nm², for the two new faces together.", "The slab's two sides differ, so its energy and stress are their means, and any pair of numbers is in the order of the terminations.", "The slab is bare and stoichiometric. A learned potential (PET-OMat) chose its cut and starting positions, from which r²SCAN relaxed it, with its middle held. A reconstruction may have been missed, and no other thickness was tried.", "The values leave out spin–orbit coupling.", "The remaining notes are on the crystal's structure and ground state.", "r²SCAN puts Eu's filled 4f levels too high, which narrows the gap of a compound of divalent Eu or closes it, and its volume can be 5% too small. It also binds trivalent Eu too weakly, by about 0.6 eV for each Eu atom beyond its usual error, in our test against measurement.", "r²SCAN can choose the wrong magnetic order in a metal."], "caution": "Some of these results are doubtful; see the notes after them.", "values": {"mean_surface_energy_J_per_m2": 1.36, "work_function_eV": [4.77, 3.11], "mean_tensile_surface_stress_averaged_over_directions_N_per_m": 1.5, "outer_atoms_move_out_from_slab_middle_A": [{"Pt": -0.07}, {"Eu": -0.03}], "moment_within_spheres_of_topmost_atoms_μB": [{"Eu": 6.59}, {"Eu": 6.82}], "their_moment_within_spheres_in_the_crystal_μB": [{"Eu": 6.67}, {"Eu": 6.67}]}, "structure": {"cell": {"a": 7.64}, "sites": [["Eu", "4a", 0, 0, 0], ["Pt", "16e", 0.6244, 0.6244, 0.6244], ["In", "4c", 0.25, 0.25, 0.25]], "relaxed_in": "r²SCAN", "starting_structure": "a calculated one from the Materials Project", "slab": {"atoms": 18, "thickness_A": 13.2, "surface_cell": {"a": 5.4, "b": 5.4, "gamma": 120.0}}}, "ground_state": {"method": "r²SCAN", "program": "dft", "energy_above_hull_meV_per_atom": 13, "magnetic_order": "ferromagnetic"}, "notes_on_the_results": {"notes": ["Relaxing moves In atoms by up to 1.8 Å, so the values are of a face that has rearranged, and may no longer end as it was cut.", "Another cut of this face gives 1.37 J/m², as the mean of its two sides.", "The remaining notes are on the crystal's structure and ground state.", "Spin–orbit coupling takes the ground state's density of states at the Fermi level from 0.58 to 0.85 per eV per atom. So large a change may come from a sharp peak, and is then unreliable."]}, "run_times": {"this_property": ["The learned potential PET-OMat, first guess at the structure, which DFT may not use (6 atoms): 7 s on 4 vCPUs (AMD EPYC).", "The learned potential PET-OMat, screening and relaxations of candidate slabs, 3 runs (at most 96 atoms): from 45 s (1 face) to 2.2 min (7 faces) on 16 vCPUs (AMD EPYC), summing to 3.8 min.", "r²SCAN relaxation in a fixed cell, 7 runs (spin-polarised, cell with vacuum): from 40 s (18 atoms, 49 k-points, 4 steps) to 3.4 min (36 atoms, 25 k-points, 6 steps) on 16 vCPUs (Intel Xeon), summing to 16 min.", "r²SCAN single point, 9 runs (spin-polarised): from 50 s (18 atoms, 100 k-points, cell with vacuum) to 6.0 min (12 atoms, 900 k-points) on 16 vCPUs (Intel Xeon), summing to 30 min.", "r²SCAN single point, 3 runs (6 atoms, spin-polarised): from 2.3 min (1,500 k-points) to 3.1 min (1,920 k-points) on 4 vCPUs (Intel Xeon), summing to 7.9 min.", "Together these used 14 vCPU-hours.", "These runs were for 7 cuts of its faces together."]}}